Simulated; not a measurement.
{"material": "amorphous SiO₂/largely crystalline HfO₂ with an oxide layer of 50% Eu and 50% Rb", "family": "dipole layers between amorphous silica and largely crystalline hafnia", "design": {"dopant": "Eu", "codopant": "Rb", "share": 50}, "added_cations_1e14_per_cm2": {"Eu": 3.63, "Rb": 3.63}, "method": "Learned potentials made this structure. NEP89 quenched the two films, and PET-MAD relaxed them, and then, with every mass set to 25 u, melted the middle of the stack at 5000 K, held it at 3200 K for 4.5 ps, cooled it to 1400 K in 9 ps and then to 100 K, and relaxed it. r²SCAN in VASP at 420 eV (PAW, Γ point, dipole correction) then relaxed it for up to 12 steps, towards 0.12 eV/Å. Atoms tagged 0 stayed where the potentials put them, and those tagged 2 moved as one body. A threshold shift is the vacuum step of a blank, which is the same stack with a layer of HfO₂, less this stack's. The learned potential is poor for open 4f shells, so it melted Y in place of Eu, and only the DFT relaxation tells the two apart. There Eu is trivalent, with its 4f electrons held in the core, so their levels are left out of the gap. Our DFT code has no PAW file of Eu, Gd or Yb with 4f in the core, so VASP calculated these cells. The undoped ones are our DFT code's.", "check_against_measurements": "This method missed its check: for six elements, differences between mean shifts were 0.32 V off, where 0.25 was allowed and predicting no change gives 0.44. That supports a large change's direction, and not its size. The other quantities are unchecked. No measured shift was compared for Eu. No measured shift was compared for Rb.", "limits": "There is no silicon channel, gate metal or fixed charge, and the layer was put at the interface by hand. The potentials have no explicit long-range electrostatics. PET-MAD's energies favour large dipoles more than r²SCAN's do, so it probably exaggerates differences between layers. The slab's free faces can set its gap. The melt's height is fixed by an assumed volume for each oxide, which the added thickness mostly repeats.", "note": "This is one small glass. Its step scatters from glass to glass by 0.6 to 1.2 V, depending on the layer, so only the mean of many is a prediction. A state's shares are of its weight inside VASP's PAW spheres, and another division would give other shares.", "zero_of_the_shifts": "The blank only adds HfO₂ to HfO₂, which should shift nothing, yet its vacuum step lies 0.26 ± 0.05 V from that of the stack with no layer, for an unknown cause. So the zero of these shifts is unsure by about that much, and those from the blank were mostly more negative than the measured ones.", "threshold_shift_of_all_cells_V": {"mean": -1.35, "standard_error": 0.097, "cells": 124, "mean_from_the_stack_with_no_layer": -1.085}, "r2SCAN": {"vacuum_step_hafnia_less_silica_eV": -0.295, "slab_gap_eV": 3.739, "highest_filled_state_shares": {"O": 0.82, "Si": 0.0, "Hf": 0.02, "Rb": 0.01, "Eu": 0.15}, "lowest_empty_state_shares": {"O": 0.52, "Si": 0.28, "Hf": 0.01, "Rb": 0.03, "Eu": 0.16}, "threshold_shift_V": -1.198, "largest_force_left_eV_per_angstrom": 0.168, "dopants": {"Eu": {"effective_coordination_number": 3.94, "oxygen_bond_angstrom": 2.203, "share_of_its_oxygens_on_Si": 0.15, "share_of_its_oxygens_on_Hf": 0.69}, "Rb": {"effective_coordination_number": 6.64, "oxygen_bond_angstrom": 3.003, "share_of_its_oxygens_on_Si": 0.54, "share_of_its_oxygens_on_Hf": 0.43}}, "Si_O_Si_bridges": 47, "oxygens_on_one_Si": 3, "O_O_bonds": 0}, "HSE06_on_that_structure": {"slab_gap_eV": 4.689}, "structure_from_the_learned_potentials": {"cell_angstrom": [10.5, 10.5, 29.0], "elements": "O Si Si O O Si Si O O Si O O Si O O O O O Si O O O O O O O O O Si O O Si O O O Si Si O O O Si O O O Si O O Si O O Si Si Si O Si O O O O Si O O Si Si Si O Si Si O O O O Hf Hf O Hf Hf O O O Hf Hf O O O O O O O O O O Hf O O O Hf Hf Hf O O O O O O Hf O Hf O O O O O O O O O Hf Hf Hf O O O Hf O O O Hf O O Hf Hf Hf O O Hf O O Hf O O Hf O Hf Rb O Eu Eu Eu O O O Rb O Rb O Rb O Eu O", "tags": "1000101111101001001100001010101011101111000010000101110001101010001001101211121122121222121222211212211122211212112222212111111212112122221111221111111111111111", "positions_angstrom": [[10.314, 0.043, 9.837], [2.773, 7.508, 5.926], [5.548, 6.995, 6.73], [3.584, 1.217, 7.671], [2.683, 1.922, 9.918], [3.217, 6.475, 8.436], [0.006, 4.963, 10.381], [2.661, 2.919, 12.281], [4.214, 10.281, 9.991], [4.56, 10.113, 11.59], [8.274, 2.533, 9.037], [2.497, 7.604, 7.526], [2.203, 1.427, 12.816], [8.548, 8.969, 5.768], [0.393, 4.509, 6.505], [0.589, 8.828, 11.859], [6.854, 7.806, 7.242], [10.115, 5.268, 8.868], [3.937, 1.184, 9.229], [4.762, 6.35, 13.257], [9.142, 8.653, 8.338], [6.147, 5.694, 5.968], [2.276, 0.732, 5.539], [8.913, 0.657, 7.305], [1.307, 4.046, 10.385], [10.33, 0.14, 5.161], [0.826, 0.946, 12.058], [8.212, 4.478, 7.212], [10.442, 10.236, 11.443], [4.796, 1.503, 5.389], [9.21, 4.178, 11.007], [2.027, 4.667, 6.458], [2.762, 6.774, 9.98], [8.837, 10.308, 11.944], [5.274, 2.062, 9.589], [0.05, 9.358, 8.759], [5.359, 3.674, 9.414], [3.506, 0.462, 12.48], [6.13, 0.029, 11.897], [0.268, 6.29, 11.249], [6.69, 4.342, 6.669], [7.545, 0.778, 5.045], [4.416, 7.71, 5.774], [2.776, 3.269, 6.049], [7.532, 0.502, 11.24], [5.593, 3.934, 7.811], [2.401, 5.958, 5.49], [9.656, 5.201, 7.32], [9.346, 6.672, 6.709], [7.691, 2.102, 11.532], [8.824, 0.057, 5.773], [2.689, 3.336, 10.711], [1.446, 7.497, 10.95], [2.309, 7.221, 12.403], [1.202, 10.078, 5.866], [2.55, 5.073, 7.947], [4.798, 6.534, 8.09], [0.88, 8.225, 9.54], [4.004, 4.188, 10.164], [6.364, 1.635, 5.802], [6.669, 4.216, 10.239], [6.475, 1.238, 7.384], [7.999, 3.274, 10.457], [3.366, 1.736, 6.156], [7.773, 1.135, 8.367], [0.888, 9.844, 7.457], [3.748, 7.575, 13.084], [8.456, 7.984, 7.034], [6.737, 3.186, 5.557], [1.835, 1.387, 14.357], [7.47, 0.17, 9.642], [1.851, 8.677, 5.273], [4.503, 3.472, 19.837], [4.685, 2.209, 23.529], [6.073, 3.588, 15.138], [8.339, 3.441, 19.802], [1.25, 8.675, 19.845], [2.934, 1.061, 23.953], [7.834, 1.804, 18.712], [9.937, 9.905, 20.31], [2.932, 10.126, 22.426], [6.437, 10.125, 22.424], [2.936, 4.68, 20.303], [4.684, 3.462, 21.948], [2.89, 3.545, 16.026], [6.437, 8.752, 23.894], [9.935, 8.751, 23.906], [8.196, 8.714, 21.943], [4.919, 4.301, 18.05], [2.932, 6.313, 23.955], [6.504, 9.663, 20.154], [4.685, 0.737, 22.139], [9.932, 4.871, 22.43], [8.184, 5.99, 22.135], [6.436, 1.06, 23.952], [2.971, 9.969, 20.319], [9.964, 0.794, 18.376], [4.684, 7.46, 23.526], [1.238, 2.525, 15.935], [1.176, 8.714, 21.943], [8.187, 3.464, 21.946], [1.188, 9.996, 18.325], [5.535, 6.822, 19.595], [4.952, 1.688, 18.724], [1.184, 0.741, 22.137], [2.931, 4.873, 22.433], [4.683, 5.987, 22.14], [1.203, 3.508, 19.703], [6.459, 4.278, 20.251], [6.436, 3.502, 23.901], [8.207, 4.578, 18.095], [8.187, 0.74, 22.134], [10.051, 2.23, 19.833], [10.253, 7.462, 19.41], [1.183, 3.462, 21.95], [2.93, 8.753, 23.894], [6.434, 6.312, 23.953], [8.187, 2.207, 23.528], [6.434, 4.874, 22.43], [8.388, 8.599, 19.762], [4.686, 8.712, 21.943], [10.093, 1.184, 16.48], [2.782, 7.546, 19.369], [6.407, 5.756, 18.205], [2.867, 2.214, 20.003], [8.379, 9.837, 18.189], [9.887, 4.732, 20.305], [8.186, 7.46, 23.526], [3.544, 8.381, 14.494], [9.93, 3.499, 23.904], [6.517, 0.359, 18.333], [2.92, 0.745, 18.608], [1.181, 7.46, 23.527], [6.136, 0.508, 16.377], [9.931, 6.308, 23.955], [9.935, 10.122, 22.428], [9.934, 1.056, 23.955], [1.182, 5.988, 22.139], [4.507, 8.408, 19.853], [7.973, 7.053, 18.611], [4.666, 9.522, 18.182], [9.79, 5.943, 18.096], [2.934, 3.502, 23.905], [1.184, 2.207, 23.532], [0.7, 9.36, 15.277], [8.157, 5.898, 13.765], [4.534, 9.602, 16.006], [4.763, 2.669, 16.453], [10.105, 5.692, 14.337], [3.287, 0.733, 16.599], [1.375, 2.074, 18.076], [0.03, 3.765, 15.012], [2.901, 6.065, 16.965], [10.18, 6.617, 16.29], [8.216, 1.998, 14.611], [5.888, 6.634, 16.543], [6.933, 6.996, 11.249], [4.515, 8.568, 11.978], [6.23, 5.601, 14.65], [0.849, 4.712, 18.159]]}, "structure_after_r2SCAN": {"cell_angstrom": [10.5, 10.5, 29.0], "elements": "O Si Si O O Si Si O O Si O O Si O O O O O Si O O O O O O O O O Si O O Si O O O Si Si O O O Si O O O Si O O Si O O Si Si Si O Si O O O O Si O O Si Si Si O Si Si O O O O Hf Hf O Hf Hf O O O Hf Hf O O O O O O O O O O Hf O O O Hf Hf Hf O O O O O O Hf O Hf O O O O O O O O O Hf Hf Hf O O O Hf O O O Hf O O Hf Hf Hf O O Hf O O Hf O O Hf O Hf Rb O Eu Eu Eu O O O Rb O Rb O Rb O Eu O", "tags": "1000101111101001001100001010101011101111000010000101110001101010001001101211121122121222121222211212211122211212112222212111111212112122221111221111111111111111", "positions_angstrom": [[10.384, 0.059, 9.83], [2.773, 7.508, 5.926], [5.548, 6.995, 6.73], [3.584, 1.217, 7.671], [2.705, 1.979, 9.876], [3.217, 6.475, 8.436], [0.021, 4.955, 10.377], [2.801, 2.938, 12.236], [4.252, 10.307, 9.93], [4.586, 10.079, 11.521], [8.283, 2.529, 9.025], [2.497, 7.604, 7.526], [2.326, 1.473, 12.812], [8.548, 8.969, 5.768], [0.393, 4.509, 6.505], [0.72, 8.859, 11.825], [6.854, 7.806, 7.242], [10.115, 5.268, 8.868], [3.96, 1.221, 9.218], [4.939, 6.244, 12.86], [9.142, 8.653, 8.338], [6.147, 5.694, 5.968], [2.276, 0.732, 5.539], [8.913, 0.657, 7.305], [1.341, 4.078, 10.403], [10.33, 0.14, 5.161], [0.922, 0.968, 12.072], [8.212, 4.478, 7.212], [10.535, 10.271, 11.44], [4.796, 1.503, 5.389], [9.254, 4.127, 10.991], [2.027, 4.667, 6.458], [2.77, 6.791, 9.97], [8.918, 10.322, 11.916], [5.297, 2.095, 9.597], [0.05, 9.358, 8.759], [5.386, 3.707, 9.42], [3.584, 0.455, 12.435], [6.18, -0.082, 11.869], [0.281, 6.304, 11.216], [6.69, 4.342, 6.669], [7.545, 0.778, 5.045], [4.416, 7.71, 5.774], [2.776, 3.269, 6.049], [7.57, 0.472, 11.24], [5.593, 3.934, 7.811], [2.401, 5.958, 5.49], [9.656, 5.201, 7.32], [9.346, 6.672, 6.709], [7.674, 2.078, 11.502], [8.824, 0.057, 5.773], [2.737, 3.38, 10.69], [1.477, 7.496, 10.926], [2.324, 7.119, 12.406], [1.202, 10.078, 5.866], [2.55, 5.073, 7.947], [4.798, 6.534, 8.09], [0.856, 8.195, 9.518], [4.029, 4.246, 10.126], [6.364, 1.635, 5.802], [6.711, 4.24, 10.222], [6.475, 1.238, 7.384], [8.011, 3.264, 10.452], [3.366, 1.736, 6.156], [7.773, 1.135, 8.367], [0.888, 9.844, 7.457], [3.878, 7.442, 12.902], [8.456, 7.984, 7.034], [6.737, 3.186, 5.557], [2.013, 1.52, 14.345], [7.502, 0.153, 9.633], [1.851, 8.677, 5.273], [5.177, 3.463, 19.349], [5.362, 2.209, 23.032], [6.63, 3.603, 14.594], [8.99, 3.469, 19.334], [1.91, 8.67, 19.364], [3.611, 1.061, 23.456], [8.473, 1.782, 18.419], [10.606, 9.896, 19.846], [3.609, 10.127, 21.928], [7.114, 10.125, 21.927], [3.584, 4.667, 19.78], [5.361, 3.462, 21.45], [3.399, 3.542, 15.655], [7.114, 8.752, 23.397], [10.612, 8.751, 23.408], [8.872, 8.714, 21.445], [5.587, 4.304, 17.564], [3.609, 6.313, 23.457], [7.196, 9.656, 19.708], [5.362, 0.738, 21.641], [10.609, 4.872, 21.933], [8.861, 5.99, 21.637], [7.112, 1.06, 23.455], [3.634, 9.956, 19.831], [10.588, 0.827, 18.051], [5.361, 7.46, 23.028], [1.547, 2.945, 15.787], [1.853, 8.714, 21.445], [8.864, 3.464, 21.448], [1.82, 9.986, 17.865], [6.198, 6.807, 19.166], [5.621, 1.689, 18.259], [1.86, 0.741, 21.639], [3.608, 4.873, 21.935], [5.36, 5.987, 21.642], [1.883, 3.465, 19.234], [7.123, 4.307, 19.771], [7.113, 3.502, 23.403], [8.806, 4.59, 17.626], [8.864, 0.741, 21.636], [10.711, 2.265, 19.463], [10.912, 7.456, 18.955], [1.86, 3.463, 21.452], [3.607, 8.753, 23.396], [7.111, 6.312, 23.455], [8.864, 2.208, 23.03], [7.111, 4.874, 21.932], [9.053, 8.6, 19.292], [5.362, 8.712, 21.445], [10.511, 1.524, 16.267], [3.446, 7.563, 18.87], [7.027, 5.785, 17.749], [3.56, 2.208, 19.536], [9.048, 9.846, 17.746], [10.581, 4.769, 19.776], [8.863, 7.46, 23.028], [3.864, 8.197, 14.338], [10.607, 3.5, 23.406], [7.18, 0.357, 17.896], [3.582, 0.712, 18.132], [1.858, 7.461, 23.029], [6.861, 0.457, 15.946], [10.608, 6.308, 23.457], [10.612, 10.122, 21.93], [10.611, 1.057, 23.458], [1.859, 5.988, 21.641], [5.172, 8.387, 19.404], [8.617, 7.045, 18.155], [5.434, 9.494, 17.782], [10.392, 5.937, 17.687], [3.611, 3.502, 23.408], [1.86, 2.207, 23.034], [1.254, 9.455, 15.118], [8.549, 6.2, 13.372], [5.298, 9.396, 15.612], [5.323, 2.616, 15.941], [10.603, 6.029, 13.883], [4.032, 0.561, 16.174], [2.031, 1.993, 17.715], [0.462, 4.056, 14.57], [3.461, 6.084, 16.511], [10.792, 6.753, 15.97], [8.845, 2.107, 14.255], [6.409, 6.759, 16.143], [7.166, 7.2, 10.963], [4.455, 8.517, 11.764], [6.633, 5.667, 14.193], [1.318, 4.449, 17.494]]}, "run_times": ["melt and quench of 2 cells with the learned potential PET-MAD, 64 runs (160 atoms): 1,997 to 6,272 s each on 4 vCPUs (AMD EPYC, Intel Xeon).", "r²SCAN relaxation in VASP, 124 runs (160 atoms): 859 to 5,820 s each on 16 vCPUs (AMD EPYC, Intel Xeon).", "HSE06 single point in VASP, 4 runs (160 atoms): 1,174 to 1,704 s each on 16 vCPUs (AMD EPYC).", "r²SCAN relaxation in VASP, with no result as it passed its time limit: 24,004 s on 16 vCPUs (AMD EPYC)."]}